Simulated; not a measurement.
{"formula": "La2O2S", "space_group": "P-3m1", "property": "vacancy", "of": {"defect": "S vacancy", "charge": 0}, "method": {"name": "r²SCAN supercell, relaxed in a fixed cell", "program": "dft", "known_error": "In 25 pure metals the vacancy's energy was 0.3 eV from the measured one on average and up to 1.1 eV off, and five vacancies other than O's in compounds with a gap were 0.2 to 1.1 eV too low; no alloy or metallic compound was checked, and of magnetic compounds only two oxides, whose O vacancies were 0.3 and 0.9 eV too high."}, "notes": ["It is in a supercell of 60 atoms that repeats every 10.7 Å.", "In the compound the chemical potential of S is at most its element's, and wherever it is lower, the vacancy costs less by as much.", "Only the neutral defect was calculated, though in a crystal with a gap a charged one may cost less.", "The remaining notes are on the crystal's structure and ground state.", "The gap in r²SCAN is typically 20 to 30% too narrow, by our tests."], "structure": {"cell": {"a": 4.059, "c": 6.963}, "sites": [["La", "2d", "1/3", "2/3", 0.2807], ["O", "2d", "1/3", "2/3", 0.6277], ["S", "1a", 0, 0, 0]], "relaxed_in": "r²SCAN", "starting_structure": "a measured one from the Crystallography Open Database"}, "values": {"formation_energy_with_its_atom_put_in_its_element_eV": 5.3, "the_same_with_no_atom_moved_eV": 5.3, "element_as": "orthorhombic S₈ (space group Fddd)", "change_of_net_moment_muB": 0.0}, "ground_state": {"method": "r²SCAN", "program": "dft", "energy_above_hull_meV_per_atom": 0, "magnetic_order": "none"}, "notes_on_the_results": {"notes": ["Relaxing moves the nearest atoms: 6 La by under 0.01 Å; 6 O by 0.01 Å inwards.", "The crystal's gap in r²SCAN is 3.38 eV, and the vacancy leaves 2.0 electrons in it, about 2.9 eV above the valence band.", "A learned potential (PET-OMat) gave DFT its first guess, and found no other low minimum by pushing the atoms around this vacancy."]}, "run_times": {"this_property": ["The learned potential PET-OMat, relaxations of a supercell with a vacancy (59 atoms, 1 defect position): 22 s on 16 vCPUs (Intel Xeon).", "r²SCAN relaxation in a fixed cell, 2 runs (9 k-points): 12 s (60 atoms, 4 steps) and 20 s (59 atoms, 5 steps) on 16 vCPUs.", "r²SCAN single point, 4 runs (59 atoms): from 12 s (9 k-points) to 21 s (9 k-points, spin-polarised) on 16 vCPUs (AMD EPYC), summing to 65 s.", "r²SCAN single point, 2 runs (5 atoms): 6 s (108 k-points) and 8 s (324 k-points) on 4 vCPUs (AMD EPYC).", "Together these used 33 vCPU-minutes.", "Its runs, timed or not, include those on the perfect crystal, but not any shared ones behind its element's energy."]}}